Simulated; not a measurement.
{"formula": "Rb2PbO3", "space_group": "Pnma", "property": "point defect", "of": {"defect": "O vacancy", "site": ["O", "8d", 0.0068, 0.1201, 0.7289]}, "method": {"name": "r²SCAN supercell at one k-point, searched from several starting structures in PBEsol, corrected for its size, and set against HSE06's band edges", "program": "VASP 6.6.1, with our DFT code for the band edges and the permittivity, and pydefect 0.10.1 for the correction", "known_error": "Seven anion vacancies' levels were 0.6 eV from measured ones on average; formation energies were 0.5 eV off for Schottky and Frenkel pairs, nearly all in halides, and a like calculation of neutral oxygen vacancies was 0.8 eV off."}, "notes": ["Only the nearest neighbours are listed, so longer bonds may be left out. In such a compound of Pb, HSE06's gap may be too wide as well as too narrow, and the levels' depths err with it. The edges' error also passes into the formation energies of charged states, and of those with a shallow or localised carrier.", "The remaining notes are on the crystal's structure and ground state.", "The gap in r²SCAN is typically 20 to 30% too narrow, by our tests."], "caution": "Some of these results are doubtful; see the notes after them.", "values": {"host_band_gap_eV": 2.74, "stable_charges": [2, 1, 0], "further_charges_may_be_stable": true, "transition_levels": [{"charges": "+2/+1", "above_valence_band_eV": 1.32, "below_conduction_band_eV": 1.41}, {"charges": "+1/0", "above_valence_band_eV": 1.59, "below_conduction_band_eV": 1.15}], "formation_energy_with_fermi_level_at_valence_band_top_eV": {"+2": -1.9, "+1": -0.57, "0": 1.02}, "formation_energy_with_fermi_level_in_mid_gap_eV": 0.79, "growth_for_these_energies": {"favours_the_defect": "most", "chemical_potentials_from_elements_at_0_K_eV": {"O": -1.15}, "in_equilibrium_with": ["solid Rb₄PbO₄ from the Materials Project", "solid Rb₂Pb₂O₃ from the Materials Project"]}, "opposite_growth": {"chemical_potentials_from_elements_at_0_K_eV": {"O": -1.1}, "in_equilibrium_with": ["O₂ gas at 1000 K and 1 bar"], "adds_to_formation_energy_eV": 0.05}, "unpaired_electrons": {"+2": 0, "+1": 1, "0": 0}, "capture_of_a_carrier": {"charge_before": 2, "captures": "electron", "zero_phonon_line_eV": 1.41, "relaxation_energy_eV": 0.73, "mean_phonon_energy_meV": 35, "huang_rhys_factor": null, "classical_barrier_to_nonradiative_capture_eV": 0.16, "emission_peak_if_radiative_eV": 0.69, "emission_width_at_300_K_eV": 0.49}}, "structure": {"cell": {"a": 6.061, "b": 10.911, "c": 7.392}, "sites": [["Rb", "8d", 0.2346, 0.087, 0.1076], ["Pb", "4c", 0.2657, 0.25, 0.6571], ["O", "4c", 0.3376, 0.25, 0.3885], ["O", "8d", 0.0068, 0.1201, 0.7289]], "relaxed_in": "r²SCAN", "starting_structure": "a measured one from the Crystallography Open Database"}, "ground_state": {"method": "r²SCAN", "program": "our DFT code", "energy_above_hull_meV_per_atom": 0, "magnetic_order": "none"}, "notes_on_the_results": {"notes": ["Charges from +2 to 0 were calculated, in a supercell of 48 atoms whose images lie 9.6 Å apart. There, at one mean-value k-point, away from Γ, VASP relaxed eight defect structures with PBEsol, and then, with r²SCAN, the best at each charge that the defect held. A relaxation stops, often at its first step in the second functional, once it is predicted to gain under 4 meV more in the first or 8 meV in the second, and that gain is counted. One that runs out of steps may have up to 50 meV left. The size correction (after Kumagai and Oba) uses a static permittivity of 7.5 to 12.8 by axis. Of two sites it is on the one that is lowest at a charge of +2, by 0.44 eV in PBEsol. Its other charges were started only there, and on another site its levels may differ.", "Aligned by the mean electrostatic potential, HSE06's valence-band top lies 0.64 eV below r²SCAN's, and its conduction-band bottom 0.24 eV above r²SCAN's, whose gap is 1.85 eV with the supercell's settings. These values leave out spin–orbit coupling, which hardly changes the ground state's gap. Unless it is said below, a deep level stays put while those edges move, so its depth changes by that edge's shift.", "At a charge of +2, one O atom nearby moves 1.5 Å, to lie between two empty sites, and then has 2 Pb at 2.09 to 2.14 Å and 2 Rb at 2.91 to 2.94 Å. At a charge of +1, with one unpaired electron and 87% of the atoms' spin on three O and one Pb, its 2 nearest Pb (at first 2.19 Å away) move by up to 0.3 Å outwards. At a charge of 0, its 2 nearest Pb (at first 2.19 Å away) move by up to 0.2 Å outwards and 0.2 Å inwards.", "At a charge of +2 the defect can capture an electron from the conduction-band bottom, which frees 1.41 eV. The atoms then move, by 9.1 amu^½ Å in mass-weighted distance, and give 0.73 eV to phonons, so the emission peaks at 0.69 eV. Of that relaxation, 0.30 eV is the correction for the cell's size, mostly for the ions' polarisation beyond it. The motion and its forces are only those within the cell. By the forces that set off that motion, the phonons' mean energy is 35 meV, and so the Huang–Rhys factor is 21. That makes the band 0.37 eV wide at half its height in the cold, and 0.49 eV at 300 K. The two states' parabolas cross 0.16 eV up, which is the classical barrier to capture without light. Any error in HSE06's gap passes into these energies. Stiff modes rule the phonons' mean energy, and far softer ones the atoms' motion, so that Huang–Rhys factor can't be trusted. In our tests in GaN, this method's emission peaks were 0.15 to 0.9 eV too low.", "No run was made at a negative charge, since the search stops where PBEsol shows no level of the defect's own for more electrons, so such a state isn't ruled out.", "O₂ is taken as no richer than at 1000 K and 1 bar, and all else is at 0 K. With the Fermi level less than 0.95 eV above the valence-band top its energy is below zero, so it would form until it had pushed the Fermi level back."]}, "run_times": {"this_property": ["Our DFT code, r²SCAN single point (24 atoms, 24 k-points): 15 s on 4 vCPUs (Intel Xeon).", "Our DFT code, HSE06 single point with band energies (24 atoms, 24 k-points, bands at 1 k-point): 97 s on 16 vCPUs (AMD EPYC).", "Our DFT code, r²SCAN single point with band energies (24 atoms, 54 k-points, bands at 4 k-points): 31 s on 4 vCPUs (Intel Xeon).", "Our DFT code, r²SCAN DFPT Γ-point phonons, permittivity and Born charges with their ground state (24 atoms, 36 k-points, further k-points of its own for the field's response): 3.9 min on 16 vCPUs (Intel Xeon).", "pydefect, finite-size charge corrections, 9 runs: 1 to 4 s each on 4 vCPUs (AMD EPYC), summing to 25 s.", "Its runs, timed or not, include those on the perfect crystal, and any on an element, but not those behind its hull of competing phases."]}}